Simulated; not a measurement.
{"formula": "Sc5MgCo4", "space_group": "P4/mmm", "property": "phonon-limited electrical resistivity", "method": {"name": "An attempt at harmonic phonons and their coupling to each spin's electrons by linear response in PBEsol, without spin–orbit coupling, and then at the Boltzmann equation with the spins held as they came out, whose result our own script scales to the converged plasma energies", "program": "dft"}, "notes": ["Magnons and disorder of the spins are left out. They add to the resistivity and mix the two spins' currents, the more so the nearer the ordering temperature is, which isn't calculated here.", "These numbers are for spins that are held in order, which can itself make directions differ. If the real crystal orders only below 300 K, or not at all, then at 300 K its current isn't polarised, and any disordered moments may scatter more than the phonons do.", "It's in PBEsol since we don't run r²SCAN's linear response on magnets.", "The remaining notes are on the crystal's structure and ground state.", "r²SCAN puts the magnetic metals Cr, Fe and Co too low in energy beside many of their compounds, so one that has been made can seem unstable, most of all where that element is among its competing phases.", "r²SCAN can give a metal moments that are too large, or that the real one lacks, and can choose the wrong order."], "caution": "Some of these results are doubtful; see the notes after them.", "values": {"resistivity_300K_microohm_cm": null}, "structure": {"cell": {"a": 3.155, "c": 17.307}, "sites": [["Sc", "1a", 0, 0, 0], ["Sc", "2g", 0, 0, 0.1806], ["Sc", "2g", 0, 0, 0.3601], ["Mg", "1d", 0.5, 0.5, 0.5], ["Co", "2h", 0.5, 0.5, 0.0912], ["Co", "2h", 0.5, 0.5, 0.2761]], "relaxed_in": "r²SCAN", "starting_structure": "a calculated one, made by putting other elements into a structure from the Materials Project or the Crystallography Open Database and relaxing it with the learned potential PET-OMat"}, "ground_state": {"method": "r²SCAN", "program": "dft", "energy_above_hull_meV_per_atom": 3, "magnetic_order": "ferromagnetic"}, "notes_on_the_results": {"notes": ["No value is given. PBEsol loses or turns 72% of its moments, so the response would be of another state than the ground state's. Either state may be the real one.", "The run's numbers follow all the same. They may be far off.", "The DFT code relaxed the crystal again in PBEsol, starting from the ground state's magnetic order, where its volume is 5.5% smaller. The moments within its atoms' spheres are 74% below the ground state's, and its net moment is 0.95 μB per formula unit, against the ground state's 1.43. Linear response gave its harmonic phonons and their coupling to each spin's electrons, on a mesh that stands for a supercell 12 Å wide.", "With the spins held as they came out, the Boltzmann equation gives a perfect crystal 13.3 μΩ cm from phonons at 300 K, as the inverse of its mean conductivity. It is 11.6 in the plane of a and b, and 18.5 along c. The mean free path, weighted by the current, is 16.8 nm.", "Carriers, in PBEsol: those of the majority spin have a plasma energy of 3.09 eV and 0.36 states per eV per atom, with λ = 0.20 and λ_tr = 0.22. Those of the minority have a plasma energy of 2.01 eV and 0.19 states per eV per atom, with λ = 0.10 and λ_tr = 0.11. λ_tr counts each collision by how much it turns the current.", "By Ziman's formula, each spin's conductivity goes as its plasma energy squared over λ_tr. If only phonons scatter, and no collision flips a spin, the current's spin polarisation is then +9% in the mean over directions, and runs from −9% to +14% with the direction.", "By Drude's formula, the resistivity is scaled from the plasma energies on the Fermi surface's mesh to the converged ones. On half as many points along each axis of that mesh, it differs by up to 11%. For a spin that carries much of the current, the density of states on the mesh for the Fermi surface is 3% above the converged one, so λ is probably about as much too high. The phonons' own mesh wasn't refined. At q = (0, 0, 0.5), q = (0.5, 0, 0.5) and q = (0.5, 0.5, 0.5) in the reciprocal axes of the cell that is given, where a distortion would double the primitive cell, the phonons are merely interpolated, so an instability there could be missed."], "on_the_method": {"known_error": "It leaves out magnons and disorder of the spins, and in our tests it gave 0.24 to 0.79 times the measured resistivities of seven magnets that are ordered at 300 K, and Fe's current a polarisation of 21%, against 77% measured in a film (arXiv:2412.20531). Those runs had passed the checks that this one failed."}}, "run_times": {"this_property": ["PBEsol single point, 2 runs (10 atoms, spin-polarised): 12 s (50 k-points) and 39 s (512 k-points) on 4 vCPUs (Intel Xeon).", "PBEsol relaxation (10 atoms, 288 k-points, spin-polarised, 7 steps): 36 s on 16 vCPUs (Intel Xeon).", "PBEsol DFPT electron–phonon coupling with its ground state and Boltzmann resistivity (10 atoms, 432 k-points, 16-point q-mesh, 8,192-point fine k- and q-mesh, spin-polarised): 46 min on 60 vCPUs (Intel Xeon).", "Together these used 46 vCPU-hours."]}}